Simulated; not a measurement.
{"formula": "Bi2Fe4O9", "space_group": "Pbam", "property": "relaxed structure and ground state", "method": {"name": "BLYP", "program": "dft", "in_general": "The crystal is relaxed with density functional theory in a plane-wave PAW code, using BLYP, a GGA functional, with spin. DFT starts from a learned potential's guess (PET-MAD or PET-OMat) where that lies near the starting structure, and from the starting structure too where the guess goes far. A few collinear magnetic orders are tried wherever a moment survives, and the relaxation keeps the starting symmetry unless such an order lowers it. All this is at 0 K, for perfectly ordered crystals, without zero-point energy, spin–orbit coupling, a Hubbard U or long-range dispersion forces.", "caveats": ["Spin–orbit coupling, which is left out, may narrow or close this gap. In our tests on 266 insulators with bismuth, pooled over methods from PBE and r²SCAN to hybrids and G₀W₀, it took 0.45 eV off the gap in the median, and up to 1.7."]}, "structure": {"cell": {"a": 8.18, "b": 8.692, "c": 6.144}, "sites": [["Bi", "4g", 0.1914, 0.3143, 0], ["Fe", "4e", 0, 0, 0.2641], ["Fe", "4h", 0.1463, 0.6563, 0.5], ["O", "2d", 0, 0.5, 0.5], ["O", "4g", 0.1505, 0.0614, 0], ["O", "4h", 0.1428, 0.0818, 0.5], ["O", "8i", 0.1203, 0.7884, 0.2479]], "relaxed_in": "BLYP", "starting_structure": "a measured one from the Crystallography Open Database", "before_relaxation": {"space_group": "Pbam", "cell": {"a": 7.905, "b": 8.428, "c": 6.005}, "sites": [["Bi", "4g", 0.1761, 0.3285, 0], ["Fe", "4e", 0, 0, 0.257], ["Fe", "4h", 0.149, 0.666, 0.5], ["O", "2d", 0, 0.5, 0.5], ["O", "4g", 0.143, 0.085, 0], ["O", "4h", 0.137, 0.082, 0.5], ["O", "8i", 0.127, 0.802, 0.243]]}}, "values": {"volume_Å3_per_atom": 14.56, "density_g_per_cm3": 5.97, "formation_energy_eV_per_atom": -1.356, "band_gap_eV": 0.56, "least_direct_gap_eV": 0.59, "magnetic_order": "antiferromagnetic", "net_spin_moment_μB_per_formula_unit": 0.0, "largest_atomic_spin_moment_μB": 3.6}, "measured": ["Measured at an unlisted temperature: a = 7.905 Å, b = 8.428 Å and c = 6.005 Å (Niizeki and Wachi, Zeitschrift für Kristallographie 127, 173, 1968; COD 9008148). The relaxed volume is 9.2% larger. In the measured cell, the relaxed fractional coordinates put every atom within 0.21 Å of its measured place."], "notes_on_the_results": {"notes": ["Relaxed Bi₂Fe₄O₉: space group Pbam, 30 atoms in the primitive cell, 14.56 Å³ per atom, 5.97 g/cm³", "Neighbours: Bi has 4 O (2 at 2.18, 1 at 2.22 and 1 at 2.51 Å) [BiO₄, all to one side, with angles of 74, 89, 90 and 158°]. Fe1 has 6 O (2 at 1.99, 2 at 2.09 and 2 at 2.11 Å) [FeO₆ octahedron, angles 79 to 97°]. Fe2 has 4 O (1 at 1.81, 1 at 1.84 and 2 at 1.94 Å) [FeO₄ tetrahedron]. O1 has 2 Fe at 1.81 Å (180° apart). O2 has 2 Fe at 2.11 Å and 2 Bi at 2.22 and 2.51 Å. O3 has 3 Fe (1 at 1.84 and 2 at 1.99 Å). O4 has 2 Fe at 1.94 and 2.09 Å and 1 Bi at 2.18 Å. The shortest Fe–Fe distance is 2.90 Å and Bi–Fe 3.41 Å.", "DFT ends in this structure both from the starting structure and from a learned potential's guess.", "Formation energy: −1.356 eV per atom, from rhombohedral Bi (space group R-3m), ferromagnetic bcc Fe (space group Im-3m) and O₂ molecules.", "Magnetism: antiferromagnetic, with no net moment. Spins are parallel out to 2.90 Å, and opposed in all of the Fe1–Fe1 pairs at 3.25 Å and in all of the Fe1–Fe2 pairs at 3.51 Å. The pairs that O bridges at over 140° are Fe–O–Fe at 3.62 Å (180°), all opposed. The moments within atomic spheres, whose radii are about 0.4 of each atom's shortest bond and so grow with it, are Fe1 ±3.60 and ±3.53; Fe2 ±3.22 and ±3.17; O3 ±0.07; O4 ±0.20 and ±0.04 μB.", "This is the lowest state found from 64 collinear starts. On one structure close to the final one, rougher runs with fewer k-points give the states these energies in meV per Fe, by the share of pairs that are opposed: this order (none of Fe1–Fe1 at 2.90 Å, all at 3.25 Å, all of Fe1–Fe2 at 3.51 Å, half at 3.53 Å and all of Fe2–Fe2 at 3.62 Å), −433; half of Fe1–Fe1 at 2.90 Å, half at 3.25 Å, 3/4 of Fe1–Fe2 at 3.51 Å, 3/4 at 3.53 Å and all of Fe2–Fe2 at 3.62 Å, −405; none of Fe1–Fe1 at 2.90 Å, all at 3.25 Å, all of Fe1–Fe2 at 3.51 Å, all at 3.53 Å and none of Fe2–Fe2 at 3.62 Å, −376; parallel, 0. With each relaxed and with the full k-points, this state lies 397 meV per Fe below parallel spins. The list leaves out further states, from −376 up. In the list, the state at 0 is a metal.", "This order strains the crystal by up to 0.2% and shifts atoms by up to 0.02 Å, which is averaged out in the structure above.", "Band gap (BLYP): 0.56 eV, indirect. The least direct gap is 0.59 eV. That is in the zone of the magnetic cell, which is twice as large as the crystal's primitive cell and folds its bands. Spin–orbit coupling, which is left out, may narrow or close this gap. In our tests on 266 insulators with bismuth, pooled over methods from PBE and r²SCAN to hybrids and G₀W₀, it took 0.45 eV off the gap in the median, and up to 1.7."]}, "run_times": {"this_calculation": ["The learned potential PET-OMat, first guess at the structure, which DFT may not use (30 atoms): 10 s on 4 vCPUs (AMD EPYC).", "BLYP single point, 31 runs (30 atoms): from 20 s (54 k-points, light settings) to 2.3 min (54 k-points, spin-polarised, light settings) on 4 vCPUs, summing to 25 min.", "BLYP single point, 120 runs (spin-polarised): from 7 s (30 atoms, 54 k-points, light settings) to 90 s (60 atoms, 54 k-points) on 16 vCPUs, summing to 51 min.", "BLYP relaxation, 18 runs (spin-polarised): from 27 s (30 atoms, 48 k-points, 6 steps) to 2.1 min (30 atoms, 120 k-points, 8 steps) on 16 vCPUs, summing to 16 min.", "BLYP single point with band energies, 3 runs (60 atoms, 60 k-points, spin-polarised): from 73 s (bands at 15 k-points) to 3.4 min (bands at 43 k-points) on 16 vCPUs, summing to 6.7 min.", "Together these used 21 vCPU-hours."]}}